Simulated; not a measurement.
{"formula": "NaBr·2H2O", "space_group": "P2_1/c", "property": "Seebeck coefficient against doping and temperature", "of": {"carriers": "holes"}, "method": {"name": "Boltzmann equation at a constant relaxation time, on HSE06's bands with spin–orbit coupling, as our own script fitted them to its levels and r²SCAN's", "program": "The DFT code and BoltzTraP2 26.3.1", "known_error": "In our only tests with gaps over 1 eV in r²SCAN, on three oxides and TiCoSb, whose gaps reach 2.2 eV, it fell short of all 14 measured coefficients, typically by a third. Our checks add no k-points between the lines that a note describes, so a value can occasionally be off by several times what they show, above all where many bands cross near an edge, as in a supercell."}, "notes": ["Each mass is that of one parabolic band with as many holes and the same conductivity or Seebeck coefficient.", "The values without an axis are for grains of all orientations side by side. In so low a symmetry the axes are the conductivity's principal ones, which are found anew at each doping and temperature.", "While one sign of carrier conducts, the coefficient depends on how the relaxation time changes with energy, and not on its length. The second set of values has scattering in proportion to the density of states, which in doped crystals missed measurements by more, nearly always falling short, and sometimes had the wrong sign.", "Doping only moves the Fermi level in the static crystal's bands, which is crude at 10²¹ per cm³. Phonon drag and polarons are left out, and whether the crystal can be so doped or so heated isn't calculated.", "The remaining notes are on the crystal's structure and ground state.", "The gap in r²SCAN+rVV10 is typically 20 to 30% too narrow, by our tests."], "caution": "Some of these results are doubtful; see the notes after them.", "values": {"net_doping_per_cm3": [1e+18, 1e+19, 1e+20, 1e+21], "seebeck_coefficient_microvolt_per_K": {"300 K": [740, 542, 344, 148], "600 K": [800, 601, 403, 205], "900 K": [837, 638, 440, 242]}, "seebeck_coefficient_with_scattering_by_density_of_states_microvolt_per_K": {"300 K": [698, 500, 303, 116], "600 K": [781, 583, 385, 190], "900 K": [828, 630, 432, 236]}, "seebeck_coefficient_by_axis_microvolt_per_K": {"best conducting": {"300 K": [729, 530, 332, 132], "600 K": [784, 585, 387, 187], "900 K": [824, 625, 427, 229]}, "second": {"300 K": [745, 546, 349, 156], "600 K": [816, 617, 419, 223], "900 K": [854, 655, 457, 260]}, "third": {"300 K": [786, 588, 390, 193], "600 K": [823, 625, 426, 225], "900 K": [844, 645, 447, 246]}}, "conductivity_over_relaxation_time_1e18_per_ohm_m_s": {"300 K": [0.0018, 0.017, 0.17, 1.4], "600 K": [0.00091, 0.009, 0.089, 0.8], "900 K": [0.00064, 0.0064, 0.063, 0.59]}, "conductivity_over_relaxation_time_by_axis_1e18_per_ohm_m_s": {"best conducting": {"300 K": [0.0032, 0.032, 0.31, 2.4], "600 K": [0.0015, 0.015, 0.15, 1.3], "900 K": [0.00097, 0.0097, 0.096, 0.87]}, "second": {"300 K": [0.0013, 0.013, 0.13, 1.1], "600 K": [0.00075, 0.0075, 0.074, 0.68], "900 K": [0.00057, 0.0057, 0.057, 0.54]}, "third": {"300 K": [0.00071, 0.0071, 0.07, 0.66], "600 K": [0.00049, 0.0049, 0.049, 0.46], "900 K": [0.00037, 0.0037, 0.037, 0.35]}}, "fermi_level_below_the_valence_band_top_eV": {"300 K": [-0.18, -0.12, -0.06, 0.01], "600 K": [-0.41, -0.29, -0.17, -0.04], "900 K": [-0.65, -0.47, -0.29, -0.11]}, "conductivity_mass_in_electron_masses": {"300 K": [16, 16, 16, 20], "600 K": [31, 31, 31, 35], "900 K": [44, 44, 45, 48]}, "seebeck_mass_in_electron_masses": {"300 K": [6.8, 6.8, 6.7, 6.0], "600 K": [5.4, 5.4, 5.3, 5.0], "900 K": [4.8, 4.7, 4.7, 4.6]}, "highest_power_factor_over_relaxation_time_1e10_W_per_m_K2_s": {"300 K": 3.3, "600 K": 3.4, "900 K": 3.4}, "doping_at_that_power_factor_per_cm3": {"300 K": 6e+20, "600 K": 1e+21, "900 K": 1e+21}, "seebeck_coefficient_at_that_power_factor_microvolt_per_K": {"300 K": 196, "600 K": 205, "900 K": 242}, "gap_of_these_bands_eV": 5.62}, "structure": {"cell": {"a": 6.553, "b": 10.271, "c": 6.637, "beta": 115.31}, "sites": [["Na", "4e", 0.0099, 0.1674, 0.4533], ["O", "4e", 0.2073, 0.6851, 0.8303], ["O", "4e", 0.2211, 0.0115, 0.7234], ["H", "4e", 0.2183, 0.5969, 0.7807], ["H", "4e", 0.2434, 0.0405, 0.8714], ["H", "4e", 0.3609, 0.7036, 0.9373], ["H", "4e", 0.3707, 0.5135, 0.2392], ["Br", "4e", 0.2948, 0.1195, 0.2182]], "relaxed_in": "r²SCAN+rVV10", "starting_structure": "a calculated one from the Materials Project"}, "ground_state": {"method": "r²SCAN+rVV10", "program": "dft", "energy_above_hull_meV_per_atom": 0, "magnetic_order": "none"}, "notes_on_the_results": {"notes": ["The holes are so heavy that they may hop rather than move in bands, which the calculation assumes.", "The bands are r²SCAN's, corrected by a fit to HSE06's own levels at 37 k-points. Near the edges the fit misses a point that is left out of it by about 1 meV, on average.", "The bands have a gap of 5.62 eV, against a gap of 4.94 eV in r²SCAN with spin–orbit coupling.", "Within 0.3 eV of their top, the valence bands have maxima at Γ (one valley), at the zone-boundary point k = (0.5, 0, −0.5) (one valley, 0.04 eV lower), at the zone-boundary point k = (0.5, 0.5, 0) (one valley, 0.07 eV lower), at Γ (one valley, 0.18 eV lower) and further off at other points. Here k is in the reciprocal axes of the conventional cell. Valleys with a barrier of under 15 meV between them count as one. Where two bands cross, the interpolation can make the crossing look like a valley.", "The sums count the calculated bands' states within 1.2 eV of the band edges, with BoltzTraP2's limit on the Fermi function's argument (fd._FD_XMAX) set to 60. For the second set, our script finds the mean squared velocity at each energy in bins of 0.005 meV, on up to eight randomly shifted k-meshes.", "BoltzTraP2 interpolated the bands from 720 k-points that symmetry leaves distinct, and misses further points near the edges by about 1 meV. The crystal's lattice planes lie up to 10.3 Å apart, so each k-point near a band edge was put on a line of 16 across the zone, at right angles to those planes. As a check, the sums were repeated with lines of half as many, and with a Fourier series that is smoother from one line to the next, each time with other random shifts. That changes the given tables of Seebeck coefficients and conductivities by 3% or less, with a coefficient's size taken as at least 86 μV/K and at most 500.", "The highest power factor is sought among the dopings of 10¹⁷ to 10²¹ per cm³ that give the coefficient the carriers' own sign, and leave the Fermi level within 0.5 eV of the gap. At 600 and 900 K it is still rising at one of those limits."]}, "run_times": {"this_property": ["r²SCAN single point (32 atoms, 24 k-points): 12 s on 4 vCPUs (AMD EPYC).", "r²SCAN single point (32 atoms, 96 k-points): 10 s on 16 vCPUs (AMD EPYC).", "r²SCAN single point with band energies, 3 runs (32 atoms, 24 k-points): from 6 s (bands at 20 k-points) to 9 s (bands at 86 k-points) on 16 vCPUs (AMD EPYC), summing to 23 s.", "r²SCAN+SOC single point with band energies, 4 runs (32 atoms, 24 k-points): from 18 s (bands at 7 k-points) to 50 s (bands at 88 k-points) on 16 vCPUs (AMD EPYC), summing to 2.3 min.", "Gaussian-process model of a hybrid's correction to the bands, 3 runs: 2 s each on 4 vCPUs (AMD EPYC), summing to 6 s.", "HSE06+SOC single point with band energies, 2 runs (32 atoms, 12 k-points, light settings): 2.2 min (bands at 12 k-points) and 2.5 min (bands at 18 k-points) on 16 vCPUs (AMD EPYC).", "r²SCAN+SOC single point with band energies, 5 runs (32 atoms, 24 k-points): from 46 s to 2.3 min (both of those: bands at 116 k-points) on 16 vCPUs (Intel Xeon), summing to 7.1 min.", "BoltzTraP2, band interpolation and Boltzmann transport, 3 runs (32 atoms, 14 bands): from 12 s (720 irreducible k-points) to 14 s (385 irreducible k-points) on 4 vCPUs (AMD EPYC), summing to 38 s.", "BoltzTraP2, band interpolation and search for valleys (32 atoms, 14 bands, 143 irreducible k-points): 2 s on 4 vCPUs (AMD EPYC).", "Together these used 4.0 vCPU-hours."]}}